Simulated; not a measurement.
{"formula": "CaZn3", "space_group": "Cmcm", "property": "electric field gradients and quadrupole couplings", "method": {"name": "r²SCAN", "program": "dft", "known_error": "In our tests on 74 crystals, 83 quadrupole couplings of various elements lay typically 10% from the measured ones, and within 25% four times in five, though small ones can be far off."}, "notes": ["The gradients are for atoms at rest. Vzz is the tensor's principal value of largest size. A coupling is the size of eQVzz/h, for the isotope's tabulated quadrupole moment Q (Stone, IAEA, INDC(NDS)-0833, 2021). A site's number counts its element's sites in the structure's order."], "caution": "Some of these results are doubtful; see the notes after them.", "structure": {"cell": {"a": 4.379, "b": 10.005, "c": 6.835}, "sites": [["Ca", "4c", 0, 0.0784, 0.25], ["Zn", "4c", 0, 0.7847, 0.25], ["Zn", "8f", 0, 0.3691, 0.0623]], "relaxed_in": "r²SCAN", "starting_structure": "a calculated one from the Alexandria database"}, "values": {"sites": {"Ca": {"Vzz_1e21_V_per_m2": 1.37, "asymmetry": 0.61, "isotope": "43Ca", "quadrupole_coupling_size_MHz": 1.35, "highest_NQR_line_MHz": 0.278}, "Zn1": {"Vzz_1e21_V_per_m2": 2.78, "asymmetry": 0.43, "Vzz_axis": "along b (towards a neighbouring Ca)", "isotope": "67Zn", "quadrupole_coupling_size_MHz": 8.2, "highest_NQR_line_MHz": 2.38}, "Zn2": {"Vzz_1e21_V_per_m2": -2.97, "asymmetry": 0.51, "Vzz_axis": "towards a neighbouring Zn", "isotope": "67Zn", "quadrupole_coupling_size_MHz": 8.77, "highest_NQR_line_MHz": 2.51}}}, "ground_state": {"method": "r²SCAN", "program": "dft", "energy_above_hull_meV_per_atom": 28, "magnetic_order": "none"}, "notes_on_the_results": {"notes": ["At Ca, a coarser mesh of k-points may change the gradient by up to a quarter, or by 0.04 × 10²¹ V/m² where it is small."]}, "run_times": {"this_property": ["r²SCAN single point with electric field gradients, 2 runs (8 atoms): 13 s (1,344 k-points) and 21 s (2,560 k-points) on 16 vCPUs (AMD EPYC)."]}}